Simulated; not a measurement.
{"formula": "Cu2ZnGeTe3S", "space_group": "Cm", "property": "point defect", "of": {"defect": "Ce on Cu's site"}, "method": {"name": "r²SCAN+rVV10 supercell at one k-point, searched from several starting structures in PBEsol, corrected for its size, and set against HSE06's band edges", "program": "VASP 6.6.1, with our DFT code for the band edges and the permittivity, and pydefect 0.10.1 for the correction", "known_error": "Levels of a 4f shell weren't checked against measurement, but in r²SCAN Eu's lay 1.1 and 2.9 eV nearer the valence band, in two crystals, than an empirical model of spectra puts them; formation energies were 0.5 eV off for Schottky and Frenkel pairs, nearly all in halides, and a like calculation of neutral oxygen vacancies was 0.8 eV off; those tests had no host whose gap r²SCAN closes."}, "notes": ["Charges from +3 to −3 were calculated, in a supercell of 48 atoms whose images lie 10.9 Å apart. There, at one mean-value k-point, away from Γ, VASP relaxed 32 defect structures with PBEsol, and then, with r²SCAN+rVV10, the best at each charge that the defect held. A relaxation stops, often at its first step in the second functional, once it is predicted to gain under 4 meV more in the first or 8 meV in the second, and that gain is counted. One that runs out of steps may have up to 50 meV left. The size correction (after Kumagai and Oba) uses a static permittivity of 10.8 to 11.8 by axis, from our DFT code's perturbation theory with r²SCAN. That functional gives this crystal next to no gap, so the permittivity is a rough one, from a coarse k-mesh that avoids the points of high symmetry, and with the response to a field in HSE06.", "Only the nearest neighbours are listed, so longer bonds may be left out.", "The remaining notes are on the crystal's structure and ground state.", "r²SCAN+rVV10 puts Cu's and Ag's filled d levels too high, so such a compound's gap is typically 0.6 to 1.1 eV too narrow, and can close."], "caution": "Some of these results are doubtful; see the notes after them.", "structure": {"cell": {"a": 8.185, "b": 8.263, "c": 7.051, "beta": 124.96}, "sites": [["Cu", "4b", 0, 0.2235, 0], ["Zn", "2a", 0.4655, 0, 0.4591], ["Ge", "2a", 0.0059, 0, 0.4673], ["Te", "2a", 0.613, 0, 0.2034], ["Te", "4b", 0.1221, 0.2503, 0.7407], ["S", "2a", 0.112, 0, 0.2246]], "relaxed_in": "r²SCAN+rVV10", "starting_structure": "a calculated one from the Open Quantum Materials Database"}, "values": {"stable_charges": null, "transition_levels": null, "formation_energy_with_fermi_level_at_valence_band_top_eV": null, "formation_energy_with_fermi_level_in_mid_gap_eV": null}, "ground_state": {"method": "r²SCAN+rVV10", "program": "our DFT code", "energy_above_hull_meV_per_atom": 61, "magnetic_order": "none"}, "notes_on_the_results": {"notes": ["The band edges are HSE06's, by our DFT code, 0.5 eV apart. Aligned by the mean electrostatic potential, HSE06's valence-band top lies 0.41 eV below r²SCAN+rVV10's, and its conduction-band bottom 0.11 eV above r²SCAN+rVV10's, whose bands overlap by 0.03 eV with the supercell's settings. Since its bands meet or nearly do, r²SCAN+rVV10's edges needn't be the same states as HSE06's, so whatever rests on them is rough. Spin–orbit coupling is left out, and may narrow that gap by up to a few tenths of an eV. Unless it is said below, a deep level stays put while those edges move, so its depth changes by that edge's shift.", "The defect's levels aren't settled, since at a charge of +3, +2, +1, 0, −2 and −3 a run didn't finish or didn't settle, and at a charge of −1 the whole cell rearranged. Started from the same rearrangement, the perfect supercell gains nothing that matters in PBEsol, so the rearrangement is the defect's own, and reaches too far for this cell.", "The study goes on without counting those runs of the defect, so none of the numbers below is settled. That leaves no calculated state at a charge of +2 and −2, though one there may be stable. It may lie far lower, so any formation energy below may be far too high, and any charge beyond those that were calculated is a guess. As the Fermi level rises through the gap, the defect's charge goes from +1 to 0. (+1/0) lies 0.16 eV above the valence-band top and 0.33 eV below the conduction-band bottom.", "At a charge of +1, it has 1 S at 2.48 Å, 1 Ge at 2.83 Å and 2 Te at 3.04 Å, where Cu had 1 S at 2.26 Å and 3 Te at 2.54 to 2.57 Å (of which 1 Te is now 3.43 Å away), and lies 1.2 Å off the site, and one S atom has moved 1.0 Å off its site. At a charge of 0, with one unpaired electron and 89% of the atoms' spin on one Ce, it has 1 S at 2.54 Å, 1 Ge at 2.85 Å and 3 Te at 3.05 to 3.42 Å, where Cu had 1 S at 2.26 Å and 3 Te at 2.54 to 2.57 Å, and lies 1.2 Å off the site, and one S atom has moved 1.1 Å off its site.", "Formation energy, not settled: 2.83 eV with the Fermi level in mid-gap (2.67 eV at the valence-band top and 2.83 eV at the conduction-band bottom), under the conditions of growth that favour the defect most, with chemical potentials, counted from the elements at 0 K, of −4.52 eV for Ce and −0.13 eV for Cu, in equilibrium with elemental Ge, solid GeTe from Alexandria, solid ZnS from the Materials Project, solid Cu₃GeTe₄ (structure by analogy), solid ZnTe from the Materials Project and solid Ce₃CuGeS₇ from the Materials Project. These energies put the crystal 61 meV per atom above its competing phases of other formulas, so it is taken as level with them, which narrows the chemical potentials' range or fixes them.", "At a charge of +1 the defect can capture an electron from the conduction-band bottom, which frees 0.33 eV. Its luminescence isn't settled, since its levels aren't, so these numbers are only for information. The atoms then move, by 2.3 amu^½ Å in mass-weighted distance, and give 0.11 eV to phonons, so the emission peaks at 0.22 eV. Of that relaxation, 0.03 eV is the correction for the cell's size, mostly for the ions' polarisation beyond it. The motion and its forces are only those within the cell. By the forces that set off that motion, the phonons' mean energy is 25 meV, and so the Huang–Rhys factor is 4.5. That makes the band 0.13 eV wide at half its height in the cold, and 0.19 eV at 300 K. The two states' parabolas cross 0.10 eV up, which is the classical barrier to capture without light. Any error in HSE06's gap passes into these energies.", "At a charge of +3, +2, +1, 0, −1 and −3 at least one starting structure didn't settle, or rearranged the whole cell, and is left out. Where Ce has a partly filled d or f shell, its levels are less sure, since r²SCAN misplaces such a shell. Spin–orbit coupling is left out, though it is strong in the f shell of Ce. Not every starting structure settled in the search for a distortion that traps an electron at a charge of +3, so a lower state at a charge of +2 may have been missed. (+1/0) lies inside r²SCAN+rVV10's own valence band, and is in the gap only if it really stays put while that edge moves to HSE06's.", "These further numbers aren't settled. Another state at a charge of −1 isn't counted, since the whole cell rearranged. If it is counted, then by r²SCAN+rVV10's own states, at +3, +1, 0, −1 and −3, the uncounted state at a charge of −1 misses being stable by 0.84 eV."]}, "run_times": {"this_property": ["Our DFT code, r²SCAN single point, 2 runs (8 atoms): 25 s (60 k-points) and 35 s (200 k-points) on 4 vCPUs (Intel Xeon).", "Our DFT code, r²SCAN single point with band energies, 4 runs (8 atoms): from 14 s (100 k-points, bands at 4 k-points) to 1.8 min (128 k-points, bands at 1,053 k-points) on 4 vCPUs (Intel Xeon), summing to 3.5 min.", "Our DFT code, HSE06 single point with band energies, 2 runs (8 atoms, 75 k-points): 76 s (bands at 5 k-points) and 1.9 min (bands at 3 k-points) on 16 vCPUs (AMD EPYC).", "Our DFT code, HSE06 single point (8 atoms, 75 k-points): 72 s on 16 vCPUs (AMD EPYC).", "Our DFT code, r²SCAN DFPT permittivity and Born charges with their ground state, stopped by an error (8 atoms, 45 k-points): 2.6 min on 16 vCPUs (AMD EPYC).", "Our DFT code, HSE06 DFPT permittivity and Born charges with their ground state (8 atoms, 45 k-points): 14 min on 16 vCPUs (AMD EPYC).", "Our DFT code, r²SCAN DFPT Γ-point phonons with their ground state (8 atoms, 45 k-points): 30 min on 4 vCPUs (AMD EPYC 9R45).", "pydefect, finite-size charge corrections, 29 runs: 2 to 3 s each on 4 vCPUs, summing to 64 s.", "Its runs, timed or not, include those on the perfect crystal, and any on an element, but not those behind its hull of competing phases."]}}